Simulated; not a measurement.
{"formula": "Cs5S3", "space_group": "I4/m", "property": "electric field gradients and quadrupole couplings", "method": {"name": "r²SCAN+rVV10", "program": "dft", "known_error": "In our tests on 74 crystals, 83 quadrupole couplings of various elements lay typically 10% from the measured ones, and within 25% four times in five, though small ones can be far off."}, "notes": ["The gradients are for atoms at rest. Vzz is the tensor's principal value of largest size. A coupling is the size of eQVzz/h, for the isotope's tabulated quadrupole moment Q (Stone, IAEA, INDC(NDS)-0833, 2021). A site's number counts its element's sites in the structure's order.", "The remaining notes are on the crystal's structure and ground state.", "The gap in r²SCAN+rVV10 is typically 20 to 30% too narrow, by our tests."], "values": {"sites": {"Cs1": {"Vzz_1e21_V_per_m2": 7.48, "asymmetry": 0.0, "isotope": "133Cs", "quadrupole_coupling_size_MHz": 0.621, "highest_NQR_line_MHz": 0.133}, "Cs2": {"Vzz_1e21_V_per_m2": -8.69, "asymmetry": 0.8, "isotope": "133Cs", "quadrupole_coupling_size_MHz": 0.721, "highest_NQR_line_MHz": 0.144}, "Cs3": {"Vzz_1e21_V_per_m2": -5.79, "asymmetry": 0.75, "isotope": "133Cs", "quadrupole_coupling_size_MHz": 0.481, "highest_NQR_line_MHz": 0.097}, "S1": {"Vzz_1e21_V_per_m2": 28.2, "asymmetry": 0.0, "Vzz_axis": "along c (towards a neighbouring S)", "isotope": "33S", "quadrupole_coupling_size_MHz": 47.3, "highest_NQR_line_MHz": 23.7}, "S2": {"Vzz_1e21_V_per_m2": -1.77, "asymmetry": 0.19, "Vzz_axis": "at right angles to c", "isotope": "33S", "quadrupole_coupling_size_MHz": 2.97, "highest_NQR_line_MHz": 1.49}}}, "structure": {"cell": {"a": 13.397, "c": 6.61}, "sites": [["Cs", "4d", 0, 0.5, 0.25], ["Cs", "8h", 0.0843, 0.2069, 0], ["Cs", "8h", 0.2713, 0.4088, 0], ["S", "4e", 0, 0, 0.3391], ["S", "8h", 0.1537, 0.6588, 0]], "relaxed_in": "r²SCAN+rVV10", "starting_structure": "a guess, made by putting other elements into another crystal's structure, and relaxing or resizing it with learned potentials"}, "ground_state": {"method": "r²SCAN+rVV10", "program": "dft", "energy_above_hull_meV_per_atom": 12, "magnetic_order": "none"}, "notes_on_the_results": {"notes": ["By Löwdin's projections, S1's p orbital along the axis of Vzz holds 1.03 electrons, and the two across it 1.72 each on average; S2's p orbital along the axis of Vzz holds 1.59 electrons, and the two across it 1.60 each on average. These counts move charge from anions to cations, so they compare only between sites with like neighbours, and to about 0.03 electron. In our tests such counts followed large changes of a gradient, but not always those of about 10%."]}, "run_times": {"this_property": ["r²SCAN+rVV10 single point with electric field gradients (16 atoms, 81 k-points): 25 s on 16 vCPUs (Intel Xeon).", "r²SCAN+rVV10 single point (16 atoms, 81 k-points): 17 s on 16 vCPUs (Intel Xeon).", "Together these used 11 vCPU-minutes."]}}